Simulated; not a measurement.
{"formula": "K2LuIrO6", "space_group": "Fm-3m", "property": "Mössbauer parameters", "of": {"nucleus": "193Ir"}, "method": {"name": "r²SCAN", "program": "dft", "known_error": "These runs use the DFT code's usual PAW data, as the ground state did."}, "notes": ["The hyperfine field rests on the calculated magnetic order, leaves out its orbital and dipolar parts, which can be as large, and isn't given as a value. It has hardly been tested at this nucleus, and may be several times off.", "Spin–orbit coupling is left out, which can move the gradients at and beside Lu and Ir. In our tests it moved some heavy elements' by next to nothing, and Bi's in Bi₂Se₃ by over half.", "The gradients are those of the magnetic state, whose order, uneven filling of the orbitals or slight distortion can give a site a gradient or an asymmetry that the structure's symmetry forbids.", "The gradient at Ir depends on how its open d shell is filled, which spin–orbit coupling, left out here, can change. In our tests on four salts of Fe with nearly degenerate d orbitals, the splittings were mostly 1.6 to 3 times too large.", "The remaining notes are on the crystal's structure and ground state.", "Without a U, r²SCAN can turn an insulating oxide or halide with moments into a metal.", "The magnetic orders were compared without spin–orbit coupling, which is strong on Ir, and can change which is lowest.", "r²SCAN can give a metal moments that are too large, or that the real one lacks, and can choose the wrong order."], "values": {"sites": {"Ir": {"isomer_shift_mm_per_s": 1.53, "quadrupole_splitting_mm_per_s": -0.35, "Vzz_1e21_V_per_m2": -2.24, "asymmetry": 0, "Vzz_axis": "along ⟨111⟩", "contact_hyperfine_field_T": null}}}, "structure": {"cell": {"a": 8.145}, "sites": [["K", "8c", 0.25, 0.25, 0.25], ["Lu", "4a", 0, 0, 0], ["Ir", "4b", 0.5, 0.5, 0.5], ["O", "24e", 0.2675, 0, 0]], "relaxed_in": "r²SCAN", "starting_structure": "a guess, made by putting other elements into another crystal's structure, and relaxing or resizing it with learned potentials"}, "ground_state": {"method": "r²SCAN", "program": "dft", "energy_above_hull_meV_per_atom": 7, "magnetic_order": "antiferromagnetic"}, "notes_on_the_results": {"notes": ["The parameters are for atoms at rest. Velocities are for the γ ray of 73 keV. The splitting has the sign of eQVzz, for the ground level's tabulated quadrupole moment Q of +751 mb (Stone, IAEA, INDC(NDS)-0833, 2021).", "At Ir the calculation gives a contact hyperfine field of size 55.5 T.", "By Löwdin's projections in the DFT code, Ir's d orbitals hold 6.45 electrons, and dxy + dx²−y² − (dxz + dyz)/2 − dz² is −0.02, with z along the axis of Vzz. These counts move charge from anions to cations, so they compare only between sites with like neighbours, and to about 0.03 electron. A positive imbalance makes Vzz more positive, but uneven p orbitals, which aren't counted, often outweigh it.", "The isomer shift is against Ir metal, from the density at the nucleus by a straight line that is fitted to the measured shifts of 7 sites. So few sites make the known error itself unsure, and five of them are complex ions, which we calculated in salts of our own choice.", "The structure's symmetry would allow no gradient at Ir, but the magnetic order, or a distortion too slight to be shown, breaks that symmetry."]}, "run_times": {"this_property": ["r²SCAN single point with electric field gradients (20 atoms, 864 k-points, spin-polarised): 80 s on 16 vCPUs (Intel Xeon).", "r²SCAN single point with electric field gradients on a coarser k-mesh as a check (20 atoms, 392 k-points, spin-polarised): 1.7 min on 4 vCPUs (Intel Xeon).", "r²SCAN single point (20 atoms, 392 k-points, spin-polarised): 19 s on 16 vCPUs (AMD EPYC).", "Together these used 33 vCPU-minutes."]}}